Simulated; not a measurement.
{"formula": "La3Ir4Zn7", "space_group": "C2/m", "property": "orbital make-up of the electronic states", "method": {"name": "r²SCAN, with Löwdin's projections of the states", "program": "our DFT code", "known_error": "In our tests on 61 crystals, our DFT code and VASP agreed within 0.05 eV on a centre and 1 point on a share nine times in ten, but another choice of orbitals often changes a share by 10 to 60% of itself, and typically moves a centre by 0.1 eV, or by 0.3 for an early metal's d and 0.7 for a metal's p."}, "notes": ["Our DFT code projects the states on free atoms' orbitals, made orthogonal by Löwdin's method, and our own script averages over energy, so counts and shares are approximate.", "A shell's centre is the mean energy of the middle 80% of its filled states, over all its element's atoms, and its marks are the means around their 10% and 90% points. Its count includes its share of the bonds, so a formally empty shell has one too.", "In our tests against measurement (in arXiv:1505.05245 and arXiv:2007.11150), r²SCAN put the d states of Zn and Cd 1.6 to 3.2 eV too high.", "Energies are from the Fermi level, and states are counted down to −12 eV, or −17 for La 5d and Zn 3d. A shell may have gaps between its marks, so its centre is a mean and needn't be a level. Weight in a distant band can pull a mark far out, and the centre too.", "Densities of states are of both spins, and are converged to about 5%, except beside narrow peaks and in dips. Those at the Fermi level are averaged over about 0.1 eV, so beside a steep edge they take in its tail.", "The rest of the states lies in shells that aren't named, such as most elements' outer s, or in no orbital, as between the atoms. Most metals' empty p shells aren't projected on, so their neighbours' counts and shares take in part of that weight.", "The d shell of La is wide enough to take in part of the neighbours' states, so its weight in the filled states and at the Fermi level can be too high.", "The f shell of La is empty in the free atom, so its count is mixed in from other states, and its weight in the filled states and at the Fermi level depends much on the projection.", "These states are calculated without spin–orbit coupling, which would split Ir 5d."], "structure": {"cell": {"a": 15.299, "b": 4.337, "c": 9.735, "beta": 125.46}, "sites": [["La", "2a", 0, 0, 0], ["La", "4i", 0.3049, 0, 0.2953], ["Ir", "4i", 0.0983, 0, 0.8089], ["Ir", "4i", 0.3204, 0, 0.7088], ["Zn", "2c", 0, 0, 0.5], ["Zn", "4i", 0.1414, 0, 0.4066], ["Zn", "4i", 0.3167, 0, 0.9825], ["Zn", "4i", 0.4906, 0, 0.7254]], "relaxed_in": "r²SCAN", "starting_structure": "a calculated one from the Alexandria database"}, "values": {"filled_shells": {"La 5d": {"electrons_per_atom": 2.5, "centre_eV": -2.9, "lower_mark_eV": -6.2, "upper_mark_eV": -0.6}, "La 4f": {"electrons_per_atom": 0.2, "centre_eV": -1.91, "lower_mark_eV": -4.3, "upper_mark_eV": -0.4}, "Ir 5d": {"electrons_per_atom": 8.4, "centre_eV": -2.45, "lower_mark_eV": -4.4, "upper_mark_eV": -1.3}, "Zn 3d": {"electrons_per_atom": 10.0, "centre_eV": -7.4, "lower_mark_eV": -7.8, "upper_mark_eV": -7.0}}, "states_at_the_fermi_level_per_eV_per_atom": 0.44, "mean_states_per_eV_per_atom_in_ranges_from_the_fermi_level": {"−1.5 to 0 eV": 0.42, "−0.3 to 0 eV": 0.34, "0 to 0.3 eV": 0.49, "0 to 1.5 eV": 0.52}, "shares_at_the_fermi_level_percent": {"La 5d": 31, "Ir 5d": 25, "La 4f": 4, "Zn 3d": 1, "the rest": 39}, "states_at_the_fermi_level_per_eV_per_atom_of_its_element": {"La 5d": 0.63, "La 4f": 0.079, "Ir 5d": 0.38, "Zn 3d": 0.009}}, "ground_state": {"method": "r²SCAN", "program": "our DFT code", "energy_above_hull_meV_per_atom": 50, "magnetic_order": "none"}, "notes_on_the_results": {"notes": ["Within 1.5 eV of the Fermi level the density of states, per eV and atom and averaged over about 0.1 eV, is highest (0.68) at the lower end of that range. Within 1.5 eV of the Fermi level it is lowest (0.30) at −0.25 eV."]}, "run_times": {"this_property": ["Our DFT code, r²SCAN single point with density of states (14 atoms, 9×9×9 k-mesh, 17×17×17 k-mesh for the density of states): 2.9 min on 16 vCPUs (AMD EPYC)."]}}